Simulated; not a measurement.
{"material": "amorphous SiO₂/largely crystalline HfO₂ with an oxide layer of 50% Ga and 50% In", "family": "dipole layers between amorphous silica and largely crystalline hafnia", "design": {"dopant": "Ga", "codopant": "In", "share": 50}, "added_cations_1e14_per_cm2": {"Ga": 3.63, "In": 3.63}, "method": "Learned potentials made this structure. NEP89 quenched the two films, and PET-MAD relaxed them, and then, with every mass set to 25 u, melted the middle of the stack at 5000 K, held it at 3200 K for 4.5 ps, cooled it to 1400 K in 9 ps and then to 100 K, and relaxed it. r²SCAN at 500 eV (PAW, Γ point, dipole correction) then relaxed it for up to 12 steps, towards 0.12 eV/Å. Atoms tagged 0 stayed where the potentials put them, and those tagged 2 moved as one body. The undoped stacks' and crystalline oxides' values were calculated beforehand in the DFT code, with the same PAW files. A threshold shift is the vacuum step of a blank, which is the same stack with a layer of HfO₂, less this stack's.", "check_against_measurements": "This method missed its check: for six elements, differences between mean shifts were 0.32 V off, where 0.25 was allowed and predicting no change gives 0.44. That supports a large change's direction, and not its size. The other quantities are unchecked. No measured shift was compared for Ga. No measured shift was compared for In.", "limits": "There is no silicon channel, gate metal or fixed charge, and the layer was put at the interface by hand. The potentials have no explicit long-range electrostatics. PET-MAD's energies favour large dipoles more than r²SCAN's do, so it probably exaggerates differences between layers. The slab's free faces can set its gap. The melt's height is fixed by an assumed volume for each oxide, which the added thickness mostly repeats.", "note": "This is one small glass. Its step scatters from glass to glass by 0.6 to 1.2 V, depending on the layer, so only the mean of many is a prediction. A state's shares are as the DFT code divides it among the atoms, and another division would give other shares.", "zero_of_the_shifts": "The blank only adds HfO₂ to HfO₂, which should shift nothing, yet its vacuum step lies 0.26 ± 0.05 V from that of the stack with no layer, for an unknown cause. So the zero of these shifts is unsure by about that much, and those from the blank were mostly more negative than the measured ones. This layer's mean shift is negative from the blank and positive from the stack with no layer, so the calculation doesn't show which way it moves a threshold.", "threshold_shift_of_all_cells_V": {"mean": -0.091, "standard_error": 0.069, "cells": 128, "mean_from_the_stack_with_no_layer": 0.173}, "r2SCAN": {"vacuum_step_hafnia_less_silica_eV": -0.616, "slab_gap_eV": 3.467, "highest_filled_state_shares": {"O": 0.95, "Si": 0.0, "Hf": 0.04, "In": 0.01, "Ga": 0.0}, "lowest_empty_state_shares": {"O": 0.56, "Si": 0.07, "Hf": 0.06, "In": 0.27, "Ga": 0.04}, "threshold_shift_V": -1.224, "largest_force_left_eV_per_angstrom": 0.106, "dopants": {"Ga": {"effective_coordination_number": 3.94, "oxygen_bond_angstrom": 1.84, "share_of_its_oxygens_on_Si": 0.36, "share_of_its_oxygens_on_Hf": 0.57}, "In": {"effective_coordination_number": 4.64, "oxygen_bond_angstrom": 2.125, "share_of_its_oxygens_on_Si": 0.53, "share_of_its_oxygens_on_Hf": 0.53}}, "Si_O_Si_bridges": 40, "oxygens_on_one_Si": 15, "O_O_bonds": 0}, "structure_from_the_learned_potentials": {"cell_angstrom": [10.5, 10.5, 29.0], "elements": "O Si O Si O O Si Si O Si O Si O O O O Si O O O O Si Si O O O Si O O O O O Si O O O O Si O O O O Si O O Si Si Si O O O Si O O Si O O O O O O Si Si O O O O O Si Si Si Si O Hf O O Hf O O O Hf Hf O O O Hf O Hf O Hf O O Hf O O O O Hf O O O O O Hf Hf O O Hf Hf O O Hf Hf O Hf O O Hf O O O O O O O O Hf O Hf O Hf O O O O O O Hf O O O Hf Hf Hf O O In O In In O Ga O Ga O In O O O O O O Ga Ga", "tags": "00111000011111000101011110011001010101110110101111110011011000000000001111222222211212111121222212111111212122222222212111122221112212121111211111111111111111111111", "positions_angstrom": [[10.264, 2.8, 5.528], [2.263, 7.018, 7.073], [3.869, 5.139, 13.47], [4.918, 9.368, 12.482], [0.583, 7.1, 10.592], [3.798, 2.827, 8.318], [10.419, 5.594, 7.568], [8.931, 3.667, 6.037], [3.517, 6.931, 6.07], [7.28, 5.451, 11.214], [6.175, 2.975, 9.425], [4.634, 2.642, 9.652], [7.367, 3.824, 11.466], [4.578, 0.952, 9.975], [2.628, 7.058, 8.653], [5.298, 7.05, 7.894], [6.586, 6.3, 8.486], [5.983, 9.728, 13.63], [7.691, 7.498, 8.551], [8.727, 6.019, 10.615], [1.378, 5.684, 6.89], [1.732, 6.531, 15.475], [3.465, 1.229, 11.247], [8.931, 2.461, 9.906], [0.24, 10.239, 11.262], [4.754, 1.205, 6.376], [3.985, 2.627, 6.713], [7.041, 0.965, 10.667], [2.44, 7.396, 16.67], [5.816, 10.239, 8.347], [1.142, 0.468, 6.159], [5.614, 9.291, 10.972], [9.658, 3.0, 8.599], [0.262, 3.897, 11.892], [2.437, 2.69, 6.165], [9.826, 4.71, 14.023], [10.167, 6.987, 8.345], [6.791, 6.127, 14.22], [5.637, 7.042, 14.855], [4.445, 9.599, 16.038], [7.506, 3.908, 5.251], [2.116, 1.05, 10.449], [5.944, 10.472, 9.944], [3.308, 9.922, 7.469], [6.295, 1.7, 15.262], [5.055, 7.336, 6.306], [1.368, 10.117, 10.159], [9.048, 7.337, 9.525], [6.254, 5.748, 9.992], [3.896, 0.21, 12.391], [8.795, 8.654, 10.39], [3.351, 6.555, 12.915], [1.452, 8.335, 6.565], [1.031, 9.946, 8.565], [2.149, 7.334, 10.213], [3.895, 2.838, 11.115], [5.306, 8.948, 6.083], [8.989, 2.264, 13.31], [6.97, 6.26, 12.572], [5.923, 6.235, 5.441], [10.247, 4.506, 8.751], [1.723, 9.815, 7.144], [6.281, 4.722, 6.012], [6.855, 5.044, 7.502], [4.933, 3.802, 6.084], [8.547, 2.899, 7.42], [9.44, 5.187, 6.347], [0.447, 2.175, 8.014], [0.943, 2.064, 6.444], [4.836, 10.209, 7.041], [10.278, 3.274, 13.315], [7.421, 2.56, 10.437], [0.868, 7.595, 19.259], [0.928, 8.566, 17.379], [0.674, 6.416, 23.686], [0.669, 8.858, 23.747], [9.424, 2.47, 23.324], [2.42, 6.465, 21.727], [4.17, 6.415, 23.684], [2.421, 1.218, 21.743], [2.42, 7.711, 23.316], [4.611, 4.134, 18.415], [1.032, 2.61, 14.127], [9.42, 9.19, 21.934], [8.005, 3.716, 16.729], [5.923, 2.47, 23.325], [5.898, 8.44, 18.067], [5.542, 1.37, 19.643], [9.418, 8.428, 17.89], [2.39, 6.295, 19.637], [5.918, 6.469, 21.726], [10.041, 2.877, 19.163], [0.673, 5.053, 22.209], [2.421, 3.936, 21.928], [7.672, 8.858, 23.749], [0.672, 3.615, 23.743], [7.317, 0.207, 19.597], [9.421, 7.714, 23.317], [3.768, 2.579, 19.446], [2.076, 6.941, 13.916], [5.93, 5.637, 18.123], [7.592, 9.382, 15.946], [4.31, 10.3, 20.064], [9.459, 6.73, 19.552], [4.171, 10.304, 22.225], [0.701, 5.163, 20.133], [9.424, 6.466, 21.73], [8.105, 0.974, 14.515], [7.672, 10.306, 22.227], [5.923, 3.94, 21.93], [7.672, 1.173, 23.702], [2.422, 2.468, 23.325], [0.671, 10.305, 22.226], [9.425, 3.936, 21.926], [7.675, 5.052, 22.206], [0.675, 1.171, 23.702], [4.169, 8.856, 23.745], [7.645, 9.319, 18.22], [4.172, 1.17, 23.7], [2.57, 4.719, 18.357], [4.293, 5.355, 20.136], [4.664, 3.652, 16.432], [9.354, 1.224, 15.882], [5.922, 9.194, 21.938], [7.675, 3.615, 23.74], [5.922, 1.222, 21.743], [5.92, 7.712, 23.316], [2.127, 9.956, 17.99], [9.324, 8.453, 14.935], [8.83, 9.861, 13.516], [4.171, 5.052, 22.208], [2.42, 9.191, 21.934], [7.91, 5.232, 20.1], [9.422, 1.217, 21.744], [0.417, 9.587, 15.674], [7.67, 6.418, 23.68], [0.151, 6.999, 15.786], [1.559, 3.073, 19.043], [7.721, 7.829, 19.689], [1.535, 2.276, 17.373], [4.171, 3.613, 23.741], [8.378, 3.795, 18.746], [4.037, 9.467, 18.205], [5.801, 6.901, 19.548], [3.85, 7.71, 19.299], [6.421, 3.066, 18.937], [9.336, 5.191, 15.93], [2.453, 8.924, 10.477], [0.98, 1.202, 15.718], [10.47, 5.894, 12.174], [3.185, 1.619, 15.153], [6.405, 3.491, 15.844], [5.125, 0.743, 17.767], [4.682, 0.963, 15.934], [1.741, 4.959, 15.695], [3.055, 3.681, 14.802], [8.137, 6.724, 15.002], [2.889, 6.394, 11.334], [9.909, 7.679, 13.106], [9.391, 5.494, 17.994], [4.196, 7.972, 12.801], [6.701, 4.559, 14.448], [9.568, 9.098, 11.953], [5.889, 8.78, 15.265]]}, "structure_after_r2SCAN": {"cell_angstrom": [10.5, 10.5, 29.0], "elements": "O Si O Si O O Si Si O Si O Si O O O O Si O O O O Si Si O O O Si O O O O O Si O O O O Si O O O O Si O O Si Si Si O O O Si O O Si O O O O O O Si Si O O O O O Si Si Si Si O Hf O O Hf O O O Hf Hf O O O Hf O Hf O Hf O O Hf O O O O Hf O O O O O Hf Hf O O Hf Hf O O Hf Hf O Hf O O Hf O O O O O O O O Hf O Hf O Hf O O O O O O Hf O O O Hf Hf Hf O O In O In In O Ga O Ga O In O O O O O O Ga Ga", "tags": "00111000011111000101011110011001010101110110101111110011011000000000001111222222211212111121222212111111212122222222212111122221112212121111211111111111111111111111", "positions_angstrom": [[10.264, 2.8, 5.528], [2.263, 7.018, 7.073], [4.039, 5.15, 13.35], [4.98, 9.386, 12.42], [0.713, 7.166, 10.608], [3.798, 2.827, 8.318], [10.419, 5.594, 7.568], [8.931, 3.667, 6.037], [3.517, 6.931, 6.07], [7.334, 5.491, 11.189], [6.192, 3.001, 9.426], [4.651, 2.67, 9.649], [7.41, 3.869, 11.449], [4.6, 0.982, 9.958], [2.628, 7.058, 8.653], [5.298, 7.05, 7.894], [6.586, 6.3, 8.486], [6.094, 9.757, 13.505], [7.691, 7.498, 8.551], [8.773, 6.047, 10.562], [1.378, 5.684, 6.89], [1.857, 6.485, 15.28], [3.483, 1.25, 11.233], [8.931, 2.454, 9.896], [0.371, 10.202, 11.296], [4.754, 1.205, 6.376], [3.985, 2.627, 6.713], [7.037, 0.992, 10.674], [2.61, 7.337, 16.453], [5.816, 10.239, 8.347], [1.142, 0.468, 6.159], [5.638, 9.284, 10.905], [9.658, 3.0, 8.599], [0.401, 3.877, 11.636], [2.437, 2.69, 6.165], [9.924, 4.616, 13.767], [10.167, 6.987, 8.345], [6.912, 6.167, 14.146], [5.759, 7.065, 14.795], [4.538, 9.655, 15.817], [7.506, 3.908, 5.251], [2.15, 1.081, 10.408], [5.959, 10.499, 9.93], [3.308, 9.922, 7.469], [6.469, 1.715, 14.996], [5.055, 7.336, 6.306], [1.44, 10.125, 10.141], [9.04, 7.36, 9.486], [6.275, 5.764, 9.99], [3.936, 0.208, 12.343], [8.882, 8.7, 10.318], [3.496, 6.55, 12.794], [1.452, 8.335, 6.565], [1.031, 9.946, 8.565], [2.257, 7.379, 10.201], [3.917, 2.856, 11.112], [5.306, 8.948, 6.083], [9.133, 2.19, 13.017], [7.048, 6.364, 12.504], [5.923, 6.235, 5.441], [10.247, 4.506, 8.751], [1.723, 9.815, 7.144], [6.281, 4.722, 6.012], [6.855, 5.044, 7.502], [4.933, 3.802, 6.084], [8.547, 2.899, 7.42], [9.44, 5.187, 6.347], [0.447, 2.175, 8.014], [0.943, 2.064, 6.444], [4.836, 10.209, 7.041], [10.421, 3.198, 13.031], [7.435, 2.583, 10.448], [1.026, 7.636, 18.969], [1.138, 8.594, 17.105], [0.892, 6.471, 23.366], [0.887, 8.913, 23.428], [9.642, 2.525, 23.005], [2.638, 6.52, 21.407], [4.388, 6.47, 23.364], [2.639, 1.273, 21.423], [2.638, 7.766, 22.996], [4.838, 4.192, 18.128], [1.188, 2.558, 13.834], [9.638, 9.245, 21.614], [8.223, 3.668, 16.473], [6.141, 2.525, 23.005], [6.081, 8.508, 17.789], [5.766, 1.439, 19.352], [9.594, 8.498, 17.453], [2.593, 6.35, 19.312], [6.136, 6.524, 21.406], [10.294, 2.866, 18.862], [0.891, 5.108, 21.889], [2.639, 3.991, 21.608], [7.89, 8.913, 23.429], [0.89, 3.67, 23.424], [7.549, 0.26, 19.343], [9.639, 7.769, 22.998], [3.991, 2.634, 19.149], [2.157, 6.88, 13.714], [6.142, 5.701, 17.811], [7.704, 9.458, 15.754], [4.511, 10.385, 19.772], [9.653, 6.731, 19.26], [4.389, 10.36, 21.905], [0.93, 5.19, 19.809], [9.642, 6.521, 21.41], [8.272, 0.962, 14.309], [7.89, 10.361, 21.908], [6.141, 3.996, 21.61], [7.89, 1.228, 23.382], [2.64, 2.523, 23.006], [0.889, 10.36, 21.906], [9.643, 3.991, 21.606], [7.893, 5.107, 21.887], [0.893, 1.226, 23.382], [4.387, 8.911, 23.426], [7.839, 9.379, 17.953], [4.39, 1.225, 23.381], [2.806, 4.775, 18.042], [4.499, 5.427, 19.818], [4.844, 3.611, 16.182], [9.56, 1.201, 15.647], [6.14, 9.249, 21.618], [7.893, 3.67, 23.42], [6.14, 1.277, 21.423], [6.138, 7.767, 22.996], [2.308, 10.002, 17.714], [9.447, 8.456, 14.859], [8.921, 9.799, 13.407], [4.389, 5.107, 21.889], [2.638, 9.246, 21.614], [8.142, 5.247, 19.79], [9.64, 1.272, 21.424], [0.66, 9.565, 15.373], [7.888, 6.473, 23.36], [0.307, 6.974, 15.596], [1.803, 3.122, 18.723], [7.943, 7.861, 19.355], [1.797, 2.326, 17.046], [4.389, 3.668, 23.422], [8.625, 3.778, 18.472], [4.222, 9.537, 17.96], [5.997, 6.959, 19.236], [4.04, 7.779, 19.016], [6.638, 3.128, 18.659], [9.549, 5.147, 15.675], [2.579, 8.972, 10.413], [1.182, 1.168, 15.452], [10.598, 5.86, 12.075], [3.363, 1.616, 14.866], [6.603, 3.474, 15.62], [5.392, 0.779, 17.486], [4.856, 1.011, 15.684], [1.804, 4.904, 15.461], [3.193, 3.664, 14.614], [8.267, 6.714, 14.933], [3.087, 6.411, 11.21], [9.979, 7.606, 13.036], [9.607, 5.474, 17.722], [4.279, 7.994, 12.769], [6.835, 4.591, 14.266], [9.693, 9.022, 11.89], [6.007, 8.811, 15.139]]}, "run_times": ["melt and quench of 2 cells with the learned potential PET-MAD, 64 runs (164 atoms): 2,065 to 4,685 s each on 4 vCPUs (AMD EPYC, Intel Xeon).", "r²SCAN relaxation, 128 runs (164 atoms): 97 to 764 s each on 16 vCPUs (AMD EPYC, Intel Xeon).", "HSE06 single point, 4 runs (164 atoms): 404 to 773 s each on 16 vCPUs (AMD EPYC, Intel Xeon)."]}